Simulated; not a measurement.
{"material": "amorphous Zr₄₄La₂₂Si₂₀Hf₁₄ oxide", "nominal_atomic_percent": {"Hf": 4.84, "La": 7.61, "O": 65.4, "Si": 6.92, "Zr": 15.22}, "how_its_cells_were_made": "The learned potential PET-MAD-S 1.6 cooled 6 melts of about 102 atoms (starting temperature 3400 to 4300 K) at 76 to 95 K/ps, with its pressure corrected to DFT's, to 45% of their starting temperature, and then to 300 K in a few ps. VASP, in r²SCAN+rVV10 without spin, then relaxed each glass's atoms and volume at 0 K. Springs kept the hot anions from pairing. So fast a quench leaves more disorder than a real glass has, and the composition may really crystallise or unmix.", "cell": "Number 2 of 6. One cell's values scatter about the glass's.", "atoms_in_the_cell": {"Hf": 5, "La": 8, "O": 68, "Si": 7, "Zr": 16}, "structure": {"method": "A learned potential's quench, last relaxed in r²SCAN+rVV10 by our DFT code.", "cubic_cell_side_angstrom": 11.107, "positions_angstrom": {"Hf": [[10.95, 7.11, 10.68], [0.63, 10.07, 9.26], [3.03, 7.26, 1.28], [3.28, 8.39, 9.46], [4.16, 0.29, 8.9]], "La": [[2.63, 5.29, 8.42], [7.61, 8.75, 9.21], [8.52, 6.69, 2.23], [10.51, 1.2, 5.9], [8.47, 3.42, 0.7], [6.73, 3.76, 4.68], [4.63, 2.29, 1.22], [8.27, 8.72, 5.32]], "O": [[10.05, 3.26, 9.03], [4.8, 4.5, 3.47], [8.48, 2.06, 7.26], [0.19, 10.81, 0.49], [5.83, 10.91, 0.25], [6.87, 2.45, 2.57], [10.27, 8.12, 1.29], [3.29, 6.63, 10.4], [1.77, 8.91, 2.1], [9.88, 7.57, 6.42], [6.01, 10.03, 5.8], [1.88, 9.01, 7.99], [7.04, 5.97, 4.33], [8.84, 6.64, 8.86], [10.09, 8.97, 9.92], [10.79, 2.46, 0.83], [7.56, 3.84, 9.23], [6.8, 8.08, 3.06], [3.55, 9.79, 5.44], [1.18, 5.85, 6.59], [6.39, 10.65, 3.1], [8.61, 0.02, 5.15], [0.53, 1.27, 9.71], [0.44, 6.19, 9.02], [9.36, 9.96, 2.8], [2.62, 10.57, 10.0], [3.97, 11.08, 2.35], [10.43, 7.01, 3.71], [8.23, 10.93, 10.09], [7.57, 8.76, 0.63], [1.35, 3.7, 10.06], [9.59, 2.33, 3.94], [10.45, 4.64, 5.2], [3.12, 0.6, 7.35], [4.18, 1.88, 10.09], [4.1, 1.83, 4.76], [3.76, 3.28, 7.75], [6.7, 7.59, 7.08], [2.41, 4.08, 4.75], [6.55, 1.35, 4.97], [3.82, 7.22, 7.89], [1.43, 8.46, 10.52], [4.55, 7.01, 5.3], [7.16, 5.31, 0.76], [8.77, 4.46, 2.96], [4.91, 9.5, 8.64], [8.28, 0.66, 1.23], [2.78, 3.78, 1.93], [3.98, 8.95, 0.35], [1.58, 0.86, 5.38], [8.72, 4.66, 7.14], [6.14, 6.55, 9.77], [4.31, 8.31, 2.74], [0.14, 10.72, 7.47], [6.02, 4.36, 7.26], [1.29, 6.27, 0.89], [2.1, 1.31, 0.9], [0.99, 2.8, 7.48], [6.74, 2.1, 10.77], [4.95, 6.38, 1.25], [5.03, 4.31, 10.58], [11.06, 10.1, 4.81], [1.42, 8.04, 4.82], [10.16, 5.27, 0.42], [8.15, 9.97, 7.39], [0.29, 4.29, 2.93], [2.75, 6.08, 3.17], [5.89, 1.19, 8.14]], "Si": [[0.61, 1.28, 0.29], [3.17, 4.48, 3.36], [10.05, 3.92, 3.79], [0.52, 2.78, 9.01], [8.68, 3.38, 8.15], [7.2, 0.59, 11.05], [5.76, 5.68, 0.01]], "Zr": [[10.34, 6.02, 7.37], [0.09, 8.81, 3.29], [5.5, 3.08, 8.93], [2.59, 10.38, 1.04], [4.77, 0.01, 4.39], [5.77, 9.29, 1.71], [4.8, 8.42, 6.59], [1.57, 9.88, 6.05], [9.31, 9.87, 0.74], [2.78, 2.29, 6.18], [7.95, 0.82, 3.36], [1.01, 6.03, 4.65], [0.83, 4.33, 0.97], [7.2, 0.43, 6.71], [7.08, 5.85, 8.04], [5.29, 6.67, 3.55]]}}, "density": {"method": "The volume that VASP's r²SCAN+rVV10 gave after the learned potential's quench.", "known_error": "It was 4% from the measured density (root mean square) in 45 oxide glasses and dense films.", "g_per_cm3": 5.75}, "thermal_conductivity": {"method": "Calculated by the harmonic theory of Allen and Feldman, in r²SCAN+rVV10 without spin, by our plane-wave PAW DFT code. That relaxed the cell's atoms again at its volume, to 0.003 eV/Å, and found its force constants by perturbation theory, at 500 eV and Γ. They were interpolated to 4×4×4 wavevectors, with the long-ranged forces of the Born charges. A mode's diffusivity sums its couplings to the others by the heat flux, and we gave that sum's delta function a Gaussian's standard deviation of 1.1 meV, which is four spacings of the lower half of the modes. The modes have Bose–Einstein statistics, and the structure is frozen at every temperature. Anharmonicity, the long free paths of sound waves, any electrons' heat and a film's interfaces are left out.", "known_error": "It usually reads low, and it failed its check on films. For about 55 bulk oxide glasses at room temperature, it gave a median 0.8 of the measured value, and 0.65 to 1.1 for eight in ten. About a quarter of those were measured as diffusivities, which we multiplied by our own heat capacities. For 19 oxide and nitride films the median was 0.8 too, but that range was 0.5 to 1.6, and it predicted the changes between one laboratory's films no better than assuming none. In–Zn and In–Ga–Zn oxides read 0.45 to 0.75, and no oxide of Hf or Zr could be checked. Other temperatures are nearly unchecked, and the cold values can be much lower still, as Si₃N₄'s was at 100 K.", "at_300_k_w_per_m_k": 0.803, "along_x_y_and_z_at_300_k_w_per_m_k": [0.785, 0.809, 0.814], "by_temperature_w_per_m_k": {"100 K": 0.396, "150 K": 0.553, "200 K": 0.666, "250 K": 0.746, "300 K": 0.803, "400 K": 0.873, "500 K": 0.912, "600 K": 0.935}}, "dielectric_response": {"method": "Perturbation theory in r²SCAN+rVV10 by our DFT code, on a shifted 2×2×2 mesh, with the ions' part from the harmonic modes at Γ. One soft mode can dominate that part in a cell.", "known_error": "These weren't themselves checked against measurements. In 356 oxide cells both constants were a median 2% above those of a method in VASP, whose static constant erred by about 25% against measured oxides. That one was 1.6 to 1.8 times too high for five of nine films with much La or Zr, and only 0.4 to 0.6 of the four highest measured constants, those of Nb₂O₅, SrTa₂O₆, LaLuO₃ and a bismuth borate.", "electronic_dielectric_constant": 4.09, "static_dielectric_constant": 19.3, "mean_born_charges_e": {"Hf": 4.74, "La": 4.29, "O": -2.36, "Si": 3.43, "Zr": 4.92}}, "run_times": ["r²SCAN+rVV10 relaxation, perturbation theory with a field and Allen–Feldman sums in our DFT code (104 atoms): 664 s on 16 vCPUs (AMD EPYC)."]}